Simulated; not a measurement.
{"formula": "AgTeBr", "space_group": "P2_1/m", "property": "spin–orbit splittings at the band edges", "method": {"name": "r²SCAN with spin–orbit coupling", "program": "dft", "known_error": "In our tests on 11 semiconductors with no atom heavier than tellurium, r²SCAN's split-off energies were typically 5% under the measured ones (in Carrier and Wei, arXiv:cond-mat/0403409), while its gaps are usually too narrow, and its spin splittings have had only one test against measurement (Sakano et al., arXiv:1205.3005)."}, "notes": ["The bands, and so the gap, were made self-consistent with spin–orbit coupling, with no atom moved.", "The crystal has an inversion, which with time reversal keeps every level twofold, so no band's spins are split.", "Coordinates of k are in the reciprocal axes of the conventional cell.", "The remaining notes are on the crystal's structure and ground state.", "r²SCAN+rVV10 puts Cu's and Ag's filled d levels too high, so such a compound's gap is typically 1 to 2 eV too narrow, and can close."], "structure": {"cell": {"a": 4.876, "b": 4.069, "c": 8.83, "beta": 99.8}, "sites": [["Ag", "2e", 0.1837, 0.25, 0.1712], ["Te", "2e", 0.6009, 0.25, 0.4104], ["Br", "2e", 0.2006, 0.25, 0.8604]], "relaxed_in": "r²SCAN+rVV10", "starting_structure": "a calculated one from the Alexandria database"}, "values": {"r²SCAN_gap_without_the_coupling_eV": 0.21, "r²SCAN_gap_with_the_coupling_eV": 0.16, "valence_top_at": "zone-boundary point k = (0.5, 0, 0)", "conduction_bottom_at": "near k = (0.19, 0, −0.44)", "valence_spin_splitting_meV": 0, "valence_spin_splitting_coefficient_α_eV_Å": 0, "conduction_spin_splitting_meV": 0, "conduction_spin_splitting_coefficient_α_eV_Å": 0}, "ground_state": {"method": "r²SCAN+rVV10", "program": "dft", "energy_above_hull_meV_per_atom": 29, "magnetic_order": "none"}, "notes_on_the_results": {"notes": ["Without the coupling, neither edge is a threefold level that lies clear of the other bands, so no split-off energy is given."]}, "run_times": {"this_property": ["r²SCAN single point, 2 runs (6 atoms): 8 s (60 k-points) and 13 s (252 k-points) on 4 vCPUs (Intel Xeon).", "r²SCAN single point with band energies (6 atoms, 144 k-points, bands at 222 k-points): 6 s on 16 vCPUs (Intel Xeon).", "r²SCAN single point with band energies, 2 runs (6 atoms, 144 k-points): 13 s (bands at 11 k-points) and 15 s (bands at 28 k-points) on 4 vCPUs (Intel Xeon).", "r²SCAN+SOC single point with band energies (6 atoms, 105 k-points, with a search for the band edges over many further k-points): 9 s on 16 vCPUs (Intel Xeon).", "Together these used 7.3 vCPU-minutes."]}}